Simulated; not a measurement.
{"formula": "Rb3MnCl7", "space_group": "P4/mbm", "property": "effective masses", "method": {"name": "r²SCAN+U+rVV10 without spin–orbit coupling or phonons, as the bare bands' conductivity masses, averaged over each edge's carriers at 300 K", "program": "The DFT code and BoltzTraP2 26.3.1"}, "notes": ["A carrier's mass is the harmonic mean over directions.", "The distance to the next band is the least at one k-point, among the states within 0.1 eV of the edge.", "A density-of-states mass is that of one band with both spins which would hold as many carriers.", "Spin–orbit coupling splits a degenerate valence top, and can make the holes' density-of-states mass lighter.", "The moments are held in their order, which a real crystal may have lost at 300 K. Another order, even of nearly the same energy, can halve or double a heavy mass.", "These masses can depend strongly on the U, and with the same U two codes differed by a quarter in one of our tests. Real carriers in such a crystal may hop as small polarons, which are left out.", "The remaining notes are on the crystal's structure and ground state.", "In our tests on five chlorides and bromides, the gap in r²SCAN with a U was up to 1.5 eV too narrow.", "r²SCAN+U+rVV10 can choose the wrong magnetic order, or give one to a crystal that really has none."], "caution": "Some of these results are doubtful; see the notes after them.", "values": {"electron_mass_mₑ": 3.3, "electron_masses_by_direction_mₑ": {"in the ab plane": 43, "along c": 1.1}, "electron_density_of_states_mass_mₑ": 4.6, "effective_density_of_conduction_states_at_300_K_per_cm3": 2.5e+20, "conduction_bottom_at": "A", "distance_to_the_next_conduction_band_of_its_spin_eV": 0.0, "distance_to_the_conduction_bottom_of_the_other_spin_eV": 1.75, "hole_mass_mₑ": 8.2, "hole_masses_by_direction_mₑ": {"in the ab plane": 7.3, "along c": 11}, "hole_density_of_states_mass_mₑ": 16, "effective_density_of_valence_states_at_300_K_per_cm3": 1.6e+21, "valence_top_at": "M", "distance_to_the_next_valence_band_of_its_spin_eV": 0.0, "distance_to_the_valence_top_of_the_other_spin_eV": 0.02}, "structure": {"cell": {"a": 9.539, "c": 6.813}, "sites": [["Rb", "2a", 0, 0, 0], ["Rb", "4h", 0.1768, 0.6768, 0.5], ["Mn", "2d", 0, 0.5, 0], ["Cl", "2b", 0, 0, 0.5], ["Cl", "4g", 0.1689, 0.6689, 0], ["Cl", "8k", 0.3814, 0.8814, 0.2393]], "relaxed_in": "r²SCAN+U+rVV10 (U = 1.7 eV on Mn)", "starting_structure": "a calculated one from the Alexandria database"}, "ground_state": {"method": "r²SCAN+U+rVV10", "program": "dft", "energy_above_hull_meV_per_atom": 44, "magnetic_order": "ferromagnetic", "kind_of_order_is_decided_in_this_method": false}, "notes_on_the_results": {"notes": ["Two bands of one spin meet at the conduction bottom, to within 5 meV.", "Two bands of one spin meet at the valence top, to within 5 meV.", "HSE06 puts the valence top at Γ, so the holes' masses may differ from these.", "The gap of these bands, 0.97 eV, is well under HSE06's, 1.85, but HSE06 can overstate the gaps of such compounds, so either may be the nearer.", "The remaining notes are on the crystal's structure and ground state.", "The magnetic order is undecided, since the lowest states are too close to rank with confidence.", "The gap depends on the order: in r²SCAN+U+rVV10 and on the same k-points, another state, with opposed spins and no net moment, has a gap that is 0.17 eV wider."], "on_the_method": {"known_error": "We have no test on magnets or on bands as narrow as its electrons' and holes', whose masses depend strongly on the functional and the U, and whose real carriers often hop as small polarons."}}, "run_times": {"this_property": ["r²SCAN+U+rVV10 single point with band energies, 5 runs (22 atoms, 72 k-points, spin-polarised): from 12 s (bands at 18 k-points) to 90 s (bands at 246 k-points) on 16 vCPUs, summing to 4.7 min.", "BoltzTraP2, band interpolation and Boltzmann transport (22 atoms, 20 bands, 336 irreducible k-points): 6 s on 4 vCPUs (AMD EPYC).", "Together these used 76 vCPU-minutes."]}}